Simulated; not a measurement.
{"formula": "C5H8BF3N2", "space_group": "P2_1/m", "property": "orbital make-up of the electronic states", "method": {"name": "r²SCAN+rVV10, with Löwdin's projections of the states", "program": "our DFT code", "known_error": "In our tests on 61 crystals, our DFT code and VASP agreed within 0.05 eV on a centre and 1 point on a share nine times in ten, but another choice of orbitals often changes a share by 10 to 60% of itself, and typically moves a centre by 0.1 eV, or by 0.3 for an early metal's d and 0.7 for a metal's p."}, "notes": ["Our DFT code projects the states on free atoms' orbitals, made orthogonal by Löwdin's method, and our own script averages over energy, so counts and shares are approximate.", "A shell's centre is the mean energy of the middle 80% of its filled states, over all its element's atoms, and its marks are the means around their 10% and 90% points. Its count includes its share of the bonds, so a formally empty shell has one too.", "Energies are from the valence-band top, and states are counted down to −12 eV. A shell may have gaps between its marks, so its centre is a mean and needn't be a level. Weight in a distant band can pull a mark far out, and the centre too.", "The shares of the highest filled and the lowest empty state are means over any states that are degenerate with them. Those within 0.3 eV can differ, since a flatter band nearby can outweigh that state.", "The rest of the states lies in shells that aren't named, such as most elements' outer s, or in no orbital, as between the atoms.", "The remaining notes are on the crystal's structure and ground state.", "In a crystal of molecules, the gap in r²SCAN+rVV10 was typically 35 to 45% narrower than by G₀W₀ in our tests."], "caution": "Some of these results are doubtful; see the notes after them.", "structure": {"cell": {"a": 7.045, "b": 6.638, "c": 7.396, "beta": 104.91}, "sites": [["C", "2e", 0.0621, 0.25, 0.4021], ["C", "2e", 0.2166, 0.25, 0.5558], ["C", "2e", 0.261, 0.25, 0.9023], ["C", "2e", 0.6954, 0.25, 0.3457], ["C", "2e", 0.9424, 0.25, 0.6542], ["H", "2e", 0.0558, 0.25, 0.2553], ["H", "2e", 0.3725, 0.25, 0.5707], ["H", "2e", 0.4137, 0.25, 0.8965], ["H", "2e", 0.7047, 0.25, 0.2012], ["H", "4f", 0.2311, 0.1161, 0.9753], ["H", "4f", 0.3825, 0.6163, 0.6276], ["B", "2e", 0.7829, 0.25, 0.7791], ["N", "2e", 0.14, 0.25, 0.7093], ["N", "2e", 0.8952, 0.25, 0.4657], ["F", "2e", 0.8776, 0.25, 0.9705], ["F", "4f", 0.3375, 0.5781, 0.2638]], "relaxed_in": "r²SCAN+rVV10", "starting_structure": "a measured one from the Crystallography Open Database"}, "values": {"filled_shells": {"C 2p": {"electrons_per_atom": 2.9, "centre_eV": -5.04, "lower_mark_eV": -8.9, "upper_mark_eV": -1.1}, "H 1s": {"electrons_per_atom": 0.6, "centre_eV": -5.49, "lower_mark_eV": -9.1, "upper_mark_eV": -3.2}, "B 2p": {"electrons_per_atom": 1.0, "centre_eV": -6.35, "lower_mark_eV": -8.5, "upper_mark_eV": -4.3}, "N 2p": {"electrons_per_atom": 3.0, "centre_eV": -5.63, "lower_mark_eV": -10.0, "upper_mark_eV": -1.6}, "F 2p": {"electrons_per_atom": 5.6, "centre_eV": -4.45, "lower_mark_eV": -7.2, "upper_mark_eV": -2.8}}, "shares_within_0.3_eV_of_the_valence_band_top_percent": {"C 2p": 89, "N 2p": 8, "F 2p": 1, "H 1s": 1}, "shares_within_0.3_eV_of_the_conduction_band_bottom_percent": {"C 2p": 49, "N 2p": 33, "H 1s": 5, "B 2p": 5, "F 2p": 3, "the rest": 5}, "shares_of_the_highest_filled_state_percent": {"C 2p": 89, "N 2p": 8, "F 2p": 1, "H 1s": 1}, "shares_of_the_lowest_empty_state_percent": {"C 2p": 48, "N 2p": 31, "B 2p": 7, "H 1s": 6, "F 2p": 3, "the rest": 5}}, "ground_state": {"method": "r²SCAN+rVV10", "program": "our DFT code", "energy_above_hull_meV_per_atom": 183, "magnetic_order": "none"}, "notes_on_the_results": {"notes": ["What a shell has below the lowest energy that is counted, as in the 2s bands of N, O and F, is left out, so its count can be short. That limit may run through a band here, so the marks and centres of N 2p may depend on it.", "The remaining notes are on the crystal's structure and ground state.", "Its volume ends 6% smaller than in the measured structure from which it began. The calculation leaves out thermal and zero-point expansion."]}, "run_times": {"this_property": ["Our DFT code, r²SCAN+rVV10 single point with density of states (38 atoms, 4×4×4 k-mesh, 576-point k-mesh for the density of states): 44 s on 16 vCPUs (AMD EPYC)."]}}